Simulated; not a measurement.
{"formula": "Tl3Mn2CrSe6", "space_group": "C2/m", "property": "Bader charges", "method": {"name": "r²SCAN, with Bader's analysis of the density", "program": "our DFT code", "known_error": "In our tests on over 100 crystals, our DFT code's and VASP's mean charges of an element differed by 0.01 e in the median, and by about 0.3 e at most, in perchlorates, where our DFT code's match a calculation with all the electrons."}, "notes": ["A Bader charge is not an oxidation state: in a salt it's usually smaller, and in an alloy it also counts how the atoms share the space.", "Our own script averages the atoms' charges, and gives any maximum of the density on a bond between two like atoms of a non-metal or metalloid to those atoms.", "Electrons between the atoms, as in an electride, count as an atom's unless the density has a maximum there.", "The values leave out spin–orbit coupling.", "The remaining notes are on the crystal's structure and ground state.", "Without a U, r²SCAN can turn an insulating sulfide or selenide with moments into a metal, as r²SCAN did GaV₄S₈ in our tests, though most such metals had no gap in HSE06 either.", "r²SCAN can give a metal moments that are too large, or that the real one lacks, and can choose the wrong order."], "values": {"mean_charges_e": {"Tl": 0.54, "Mn": 1.19, "Cr": 1.26, "Se": -0.88}, "mean_basin_volumes_Å3": {"Tl": 28.0, "Mn": 11.8, "Cr": 11.2, "Se": 27.7}}, "structure": {"cell": {"a": 6.655, "b": 11.556, "c": 7.733, "beta": 106.53}, "sites": [["Tl", "2a", 0, 0, 0], ["Tl", "4g", 0, 0.3335, 0], ["Mn", "4h", 0, 0.1664, 0.5], ["Cr", "2d", 0, 0.5, 0.5], ["Se", "4i", 0.2354, 0, 0.687], ["Se", "8j", 0.226, 0.3362, 0.6843]], "relaxed_in": "r²SCAN", "starting_structure": "a calculated one from the Alexandria database"}, "ground_state": {"method": "r²SCAN", "program": "our DFT code", "energy_above_hull_meV_per_atom": 12, "magnetic_order": "ferromagnetic"}, "run_times": {"this_property": ["Our DFT code, r²SCAN single point with Bader charges (12 atoms, 360 k-points, spin-polarised): 1.9 min on 16 vCPUs (Intel Xeon)."]}}